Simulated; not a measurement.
{"formula": "MnMo2O8", "space_group": "P-1", "property": "orbital make-up of the electronic states", "method": {"name": "r²SCAN+U+rVV10 (U = 1.7 eV on Mn and 2.7 eV on Mo), with Löwdin's projections of the states", "program": "our DFT code", "known_error": "In our tests on eleven compounds of Cr to Ni, VASP's U, which acts on other orbitals than our DFT code's, gave the d states 1 to 9 points more of the valence edge, in one made the lowest empty state another band's, and moved the d states' centre up by up to 0.4 eV and the anion's p down by up to 0.6 in the five where those were compared, while another choice of orbitals often changes a share by 10 to 60% of itself."}, "notes": ["Our DFT code projects the states on free atoms' orbitals, made orthogonal by Löwdin's method, and our own script averages over energy, so counts and shares are approximate.", "A shell's centre is the mean energy of the middle 80% of its filled states, over all its element's atoms, and its marks are the means around their 10% and 90% points. Its count includes its share of the bonds, so a formally empty shell has one too.", "What a shell has below the lowest energy that is counted, as in the 2s bands of N, O and F, is left out, so its count can be short.", "Energies are from the valence-band top, and states are counted down to −12 eV. A shell may have gaps between its marks, so its centre is a mean and needn't be a level. Weight in a distant band can pull a mark far out, and the centre too.", "The U lowers the filled states of the shell that it acts on and raises the empty ones, so these figures depend on its size.", "The shares of the highest filled and the lowest empty state are means over any states that are degenerate with them. Those within 0.3 eV can differ, since a flatter band nearby can outweigh that state.", "The rest of the states lies in shells that aren't named, such as most elements' outer s, or in no orbital, as between the atoms. Most metals' empty p shells aren't projected on, so their neighbours' counts and shares take in part of that weight.", "The remaining notes are on the crystal's structure and ground state.", "In our tests on oxides, the gap in r²SCAN with a U missed measured ones by 0.5 eV on average, and was about as often too wide as too narrow.", "r²SCAN+U+rVV10 can choose the wrong magnetic order, or give one to a crystal that really has none."], "caution": "The crystal's structure or ground state is in some doubt; see the notes after the results.", "values": {"filled_shells": {"Mn 3d": {"electrons_per_atom": 4.7, "centre_eV": -3.81, "lower_mark_eV": -5.7, "upper_mark_eV": -1.1}, "Mo 4d": {"electrons_per_atom": 3.3, "centre_eV": -3.85, "lower_mark_eV": -5.5, "upper_mark_eV": -2.1}, "O 2p": {"electrons_per_atom": 4.7, "centre_eV": -2.42, "lower_mark_eV": -5.1, "upper_mark_eV": -0.5}}, "shares_within_0.3_eV_of_the_valence_band_top_percent": {"O 2p": 93, "Mn 3d": 5, "Mo 4d": 1, "the rest": 2}, "shares_within_0.3_eV_of_the_conduction_band_bottom_percent": {"Mn 3d": 43, "O 2p": 30, "Mo 4d": 19, "the rest": 7}, "shares_of_the_highest_filled_state_percent": {"O 2p": 88, "Mn 3d": 10, "Mo 4d": 1, "the rest": 2}, "shares_of_the_lowest_empty_state_percent": {"Mn 3d": 43, "O 2p": 25, "Mo 4d": 23, "the rest": 9}}, "structure": {"cell": {"a": 4.739, "b": 5.024, "c": 6.63, "alpha": 65.93, "beta": 79.1, "gamma": 74.49}, "sites": [["Mn", "1a", 0, 0, 0], ["Mo", "2i", 0.2578, 0.3412, 0.1964], ["O", "2i", 0.0992, 0.3744, 0.8436], ["O", "2i", 0.1226, 0.0129, 0.2515], ["O", "2i", 0.3549, 0.3028, 0.4373], ["O", "2i", 0.3666, 0.7486, 0.9703]], "relaxed_in": "r²SCAN+U+rVV10 (U = 1.7 eV on Mn and 2.7 eV on Mo)", "starting_structure": "a calculated one from the Alexandria database"}, "ground_state": {"method": "r²SCAN+U+rVV10", "program": "our DFT code", "energy_above_hull_meV_per_atom": 68, "magnetic_order": "antiferromagnetic", "kind_of_order_is_decided_in_this_method": false}, "notes_on_the_results": {"notes": ["The remaining notes are on the crystal's structure and ground state.", "The magnetic order is undecided, since the lowest states are too close to rank with confidence.", "The gap depends on the order: in r²SCAN+U+rVV10 and on the same k-points, another state, with a net moment of 3.0 μB per formula unit, has a gap that is 0.11 eV narrower."]}, "run_times": {"this_property": ["Our DFT code, r²SCAN+U+rVV10 single point with density of states (22 atoms, 80 k-points, 768-point k-mesh for the density of states, spin-polarised): 8.4 min on 16 vCPUs (AMD EPYC)."]}}